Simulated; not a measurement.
{"step": "Mo(CH2CHCH2)Cp(CO)2* + O* → Mo(CH2CCH2)Cp(CO)2* + OH*", "abbreviations": {"Cp": "cyclopentadienyl, C5H5"}, "face": "Mo(111)", "about": "Part of a network of reactions for the thermal atomic layer deposition of Mo on itself. The slab was cut from the crystal at rev-vdW-DF2's lattice (a = 3.149 Å), and is 9.7 Å thick, with its lowest 50% of atoms held. In rev-vdW-DF2 its surface energy is 8% above that of the lowest face that was tried, (110). In rev-vdW-DF2's tests of this slab with Cl, CO and an adatom, a finer k-mesh than the energies' moved an energy of adsorption by up to 0.03 eV (1.5%), a wider cell (where the site was the same) by 0.010 eV (0.6%), and more held layers by 0.06 eV (3.7%), where the percentages are of those energies' mean size.", "method": "Plane-wave PAW DFT in our DFT code. rev-vdW-DF2 made the structures and vibrations, from starts that learned potentials proposed, and r²SCAN+rVV10, optB88-vdW and RPBE are single points on those structures. optB88-vdW is close kin to rev-vdW-DF2, so their agreement shows little, and RPBE has no dispersion, so it binds large fragments too weakly. A star marks what is adsorbed. Each fragment is alone in its cell on a clean face, where a film that grows is crowded and rough. Energies are electronic, with no zero-point energy unless they say so. The slab is Mo108, with its lowest 54 atoms held, in a cell of 1.55 nm² by 27.5 Å, with a dipole correction. Its k-mesh is 2×2 shifted for structures and 2×2 shifted for energies, which are extrapolated from a Gaussian smearing of 0.2 eV. Each energy had a search for lower electronic states. rev-vdW-DF2's also tested for a magnet, and the other methods have spin only where it found one. Wavenumbers are with the slab held still, so by the reduced mass the stretch of a bond to one of its atoms is too low, by up to about half where that atom is much the lighter. Reactants and products are each at their lowest found, and apart, from runs that aren't among those timed here. For a metal complex that any cycle doses, a whole silane, H2, O2, O3 and N2O, that is only among the forms in which it lands from the gas. Atoms count as bonded within 1.22 times the sum of their covalent radii plus 0.1 Å, and hollows of different stacking aren't told apart.", "search": "The learned potential PET-MAD began 18 scans and 40 guesses with the bonds half made, and refined the lowest, which it also tried at 24 other places. Another learned potential climbed from 32 copies of the lowest tops. A second search began from a low pose of Mo(CH2CHCH2)Cp(CO)2* that DFT had relaxed. DFT tried 5 of the lowest paths, and a lower one may exist. Moves between sites and conformers are taken to be faster than the step. One calculator jumped between all these structures, which is the likely cause of any warning on its trajectory's energy.", "known_errors": ["Against 15 barriers of small molecules on Ru, Rh, Ir and NiAl, derived from measurements (three are those of functionals that match molecular beams, one of them RPBE), the mean absolute error was 0.41 eV (46% of the mean size) in rev-vdW-DF2, 0.50 (55%) in r²SCAN+rVV10, 0.35 (39%) in optB88-vdW and 0.16 (18%) in RPBE. On average rev-vdW-DF2 put the 7 from the gas 0.56 eV (77%) too low, the 5 splittings on the surface 0.29 eV (31%) too low and the 3 recombinations 0.28 eV (22%) too high. In rev-vdW-DF2, 29 differences between them of over 0.2 eV (0.87 on average) were 58% off, and 86% had the right sign. So rev-vdW-DF2 missed our pass mark (0.2 eV and 25%, with differences under 50% off and 85% right in sign). RPBE met it. Trends between faces are barely tested. No measured case had a halogen, a precursor or a large ligand, or was on Mo or a silicide.", "In all 26 whole reactions that were checked against tabulated enthalpies (of metal halides, carbonyls and RuO₄), all four methods put the way from the gaseous precursor to the film too far uphill, by a mean 1.6 to 1.9 eV a molecule (47% to 57% of the mean size). Their spread doesn't show this error, and how it's shared among the steps is unknown.", "A random 162 steps were searched again on PET-MAD alone, about three times as hard and from another seed. In rev-vdW-DF2 its top was over 0.1 eV lower (about 14% of a typical barrier) in 24, and that much higher in 11. Only 10 of the lower ones were converged saddles that lead to the products, and those were at most 0.5 eV lower.", "As a test of the program alone, VASP made r²SCAN+rVV10 single points on the same structures for 1099 steps of smaller fragments without spin. Its barriers differed from our DFT code's by a mean 0.004 eV (0.6% of their mean size), and by at most 0.03."], "outcome": "The top is a saddle that was converged on DFT's forces, with a negative curvature along its mode. DFT relaxations from its two sides gave the structures before and after it. Those could stop at 0.05 eV/Å, so either may be a shelf and no true minimum.", "top_above_the_reactants_eV": {"rev-vdW-DF2": 1.57, "r²SCAN+rVV10": 1.62, "optB88-vdW": 1.62, "RPBE": 1.62, "range": "0.05 eV, 3% of their mean size (0.05 eV without RPBE)"}, "reaction_energy_eV": {"rev-vdW-DF2": 0.23, "r²SCAN+rVV10": 0.25, "optB88-vdW": 0.19, "RPBE": 0.07, "range": "0.18 eV, 97% of their mean size (0.06 eV without RPBE)", "signs": "agree"}, "rates": {"about": "By transition-state theory, at kT/h over the highest in free energy of the top and the two sides, with no tunnelling, diffusion or count of equivalent paths. Where two fragments meet, a constant is per site, and is to be multiplied by both coverages. The adsorbate's atoms vibrate harmonically on a rigid slab, with imaginary modes and those under 50 cm⁻¹ raised to that, which understates the entropy of what is loosely bound.", "°C": [200, 300, 400], "forward": {"rev-vdW-DF2_zero_point_change_to_the_top_eV": -0.19, "rev-vdW-DF2_prefactor_over_the_top_at_300_°C_per_s": "1.1e+13", "log10_rate_constant_per_s": {"rev-vdW-DF2": [-1.7, 0.9, 2.8], "r²SCAN+rVV10": [-2.2, 0.5, 2.4], "optB88-vdW": [-2.3, 0.4, 2.4], "RPBE": [-2.3, 0.4, 2.4], "range": [0.6, 0.5, 0.4], "range_without_RPBE": [0.6, 0.5, 0.4]}}, "backward": {"rev-vdW-DF2_zero_point_change_to_the_top_eV": -0.19, "rev-vdW-DF2_prefactor_over_the_top_at_300_°C_per_s": "1.1e+13", "log10_rate_constant_per_s": {"rev-vdW-DF2": [0.8, 3.0, 4.5], "r²SCAN+rVV10": [0.5, 2.7, 4.3], "optB88-vdW": [-0.2, 2.2, 3.8], "RPBE": [-1.5, 1.1, 2.9], "range": [2.3, 1.9, 1.6], "range_without_RPBE": [1.0, 0.8, 0.7]}}}, "in_rev-vdW-DF2": {"apart": {"Mo(CH2CHCH2)Cp(CO)2*": "Mo to 4 Mo; C to 1 Mo; C to 2 Mo (×3); C to 4 Mo; O to 2 Mo; O to 1 Mo", "O*": "O to 4 Mo", "Mo(CH2CCH2)Cp(CO)2*": "Mo to 4 Mo; C to 1 Mo (×2); C to 2 Mo; H to 1 Mo; C to 3 Mo; O to 1 Mo; C to 4 Mo; O to 2 Mo", "OH*": "O to 2 Mo"}, "along_the_path": {"before": {"eV_against_the_top_on_the_structures_mesh": -1.56, "parting_C5–H6_Å": 1.1, "forming_H6–O24_Å": 2.72, "bonded": "Mo to 3 Mo; C to 1 Mo; C to 2 Mo (×3); C to 4 Mo; O to 2 Mo; O to 1 Mo; O to 4 Mo"}, "top": {"eV_against_the_top_on_the_structures_mesh": 0.0, "parting_C5–H6_Å": 1.6, "forming_H6–O24_Å": 1.18, "bonded": "Mo to 4 Mo; C to 1 Mo; C to 2 Mo (×3); H to 1 Mo; C to 4 Mo; O to 2 Mo; O to 1 Mo; O to 4 Mo"}, "after": {"eV_against_the_top_on_the_structures_mesh": -0.71, "parting_C5–H6_Å": 3.62, "forming_H6–O24_Å": 0.98, "bonded": "Mo to 4 Mo; C to 1 Mo (×2); C to 2 Mo (×2); C to 4 Mo; O to 2 Mo (×2); O to 1 Mo"}}, "at_the_top": {"bonds_to_the_slab_Å": {"Mo1–Mo(s)": [2.69, 2.93, 2.94, 3.44], "C2–Mo(s)": [2.26], "C5–Mo(s)": [2.04, 2.39], "C7–Mo(s)": [2.24, 2.64], "H8–Mo(s)": [2.17], "C20–Mo(s)": [2.18, 2.19, 2.3, 2.53], "O21–Mo(s)": [2.12, 2.26], "C22–Mo(s)": [2.11, 2.35], "O23–Mo(s)": [2.1], "O24–Mo(s)": [2.24, 2.25, 2.29, 2.45]}, "own_bonds_Å": {"Mo1–C2": 2.48, "C2–C5": 1.55, "C5–C7": 1.46, "Mo1–C10": 2.31, "Mo1–C12": 2.33, "C10–C12": 1.42, "Mo1–C14": 2.34, "C12–C14": 1.43, "Mo1–C16": 2.37, "C14–C16": 1.44, "Mo1–C18": 2.33, "C10–C18": 1.44, "C16–C18": 1.42, "Mo1–C20": 2.13, "C20–O21": 1.37, "Mo1–C22": 2.07, "C22–O23": 1.27, "H6–O24": 1.18}, "bader_charge_e": -3.57, "bader_charges_e": {"Mo1": 1.1, "C2": -0.33, "C5": -0.56, "C7": -0.3, "C10": -0.14, "C12": -0.11, "C14": -0.21, "C16": -0.1, "C18": -0.13, "C20": -0.32, "O21": -1.07, "C22": 0.14, "O23": -1.12, "O24": -1.18}, "work_function_eV": {"clean": 4.27, "with_it": 3.85}, "d_band_centre_of_the_bonded_atoms_when_clean_eV": -0.16, "largest_move_of_a_slab_atom_Å": 0.2, "wavenumbers_cm-1": "1163i 55 64 73 92 122 132 138 156 184 211 234 251 263 279 322 341 345 360 361 382 397 407 423 426 436 455 465 526 579 586 610 615 673 760 780 799 804 822 849 881 894 909 920 966 984 998 1004 1009 1029 1046 1067 1097 1145 1222 1226 1310 1332 1346 1368 1389 1395 1404 2598 2850 2921 2930 2991 3107 3133 3146 3152", "structure_Å": "Mo1 0.00 0.00 1.85; C2 1.89 1.56 2.26; H3 2.75 0.90 2.43; H4 1.44 1.90 3.20; C5 2.28 2.83 1.46; H6 1.39 4.12 1.13; C7 3.59 3.47 1.54; H8 3.62 4.55 1.90; H9 4.35 2.96 2.16; C10 -1.04 0.48 3.86; H11 -1.12 1.51 4.21; C12 -1.99 -0.20 3.04; H13 -2.91 0.22 2.64; C14 -1.51 -1.52 2.79; H15 -2.09 -2.33 2.32; C16 -0.28 -1.67 3.50; H17 0.35 -2.56 3.51; C18 0.02 -0.44 4.14; H19 0.91 -0.24 4.74; C20 -1.04 1.47 0.73; O21 -1.91 2.37 1.30; C22 1.55 -1.25 1.31; O23 2.42 -1.89 1.98; O24 1.23 5.18 0.65; Mo(s) -1.14 0.50 -1.36; Mo(s) 1.15 -0.84 -0.72; Mo(s) 1.04 1.84 0.18; Mo(s) -1.10 -2.07 0.09; Mo(s) 3.40 3.02 -0.64; Mo(s) 3.34 5.63 0.04; Mo(s) -1.19 3.14 -0.70; Mo(s) -3.46 1.74 0.02; Mo(s) 3.38 -2.15 0.14; Mo(s) 1.06 4.29 -1.45; Mo(s) 1.13 7.00 -0.67; Mo(s) -1.08 5.67 0.01"}}, "notes": ["Whatever has over nine atoms other than H is in a wider cell than the rest. Each energy is taken against its own cell's clean slab."], "run_times": ["a search for a fragment's poses with the learned potential PET-MAD (131 atoms): 2,423 s on 16 vCPUs (AMD EPYC).", "a search for a step's saddles with the learned potential PET-MAD, 2 runs (132 atoms): 2,850 to 3,230 s each on 16 vCPUs (AMD EPYC).", "rev-vdW-DF2 search for a saddle and its ends in our DFT code, with the learned potential PET-MAD choosing the steps, 3 runs (132 atoms): 947 to 3,786 s each on 16 vCPUs (AMD EPYC, Intel Xeon).", "rev-vdW-DF2 relaxation of a slab in our DFT code (108 atoms): 110 s on 16 vCPUs (AMD EPYC).", "rev-vdW-DF2 single point on a slab in our DFT code, with a search for lower electronic states, 3 runs (108 to 132 atoms): 54 to 1,228 s each on 16 vCPUs (AMD EPYC, Intel Xeon).", "r²SCAN+rVV10 single point on a slab in our DFT code, with a search for lower electronic states, 2 runs (108 to 132 atoms): 330 to 596 s each on 16 vCPUs (Intel Xeon).", "optB88-vdW single point on a slab in our DFT code, with a search for lower electronic states, 2 runs (108 to 132 atoms): 64 to 89 s each on 16 vCPUs (AMD EPYC).", "RPBE single point on a slab in our DFT code, with a search for lower electronic states, 2 runs (108 to 132 atoms): 70 to 88 s each on 16 vCPUs (AMD EPYC).", "searches for saddles and their ends with a learned potential, and not DFT (132 atoms): 25 s on one shared H100.", "rev-vdW-DF2 force constants of an adsorbate by finite differences in our DFT code, 4 runs (132 atoms): 1,635 to 2,635 s each on 16 vCPUs (AMD EPYC, Intel Xeon)."]}